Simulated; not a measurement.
{"property": "how strain changes a hop's barrier", "host": "zircon-type ZrSiO4", "formula": "ZrSiO4", "defect": "an interstitial Sb", "symbol": "Sb_i", "method": "Plane-wave PAW DFT, in a supercell of 180 sites with one k-point away from Γ, Gaussian smearing of 0.01 eV and no symmetry, at 0 K and without vibrations, dispersion or spin–orbit coupling. The starts are the lowest form and the highest saddle of the lowest path for long-range travel that a search with elastic bands had found in r²SCAN, without strain and with an older build. r²SCAN relaxed the atoms to 0.005 eV/Å without strain, and to 0.01 at each strain of the series. The saddle, to twice those forces, came from a minimum-mode search that tested its curvature and order once but not its ends, and was mostly followed by relaxations across that mode and our own Newton steps along it. HSE06 and PBEsol each moved the atoms again, without strain. Each method has its own lattice and elastic constants, and its cutoff's middle is 570 eV in r²SCAN, 510 eV in HSE06 and 510 eV in PBEsol. Each relaxed cell was searched for lower electronic states. A strained one starts from the unstrained structure and magnetic order, so another form may come lower under strain. Dipoles come from the stress less the perfect supercell's, averaged over the defect's own symmetry. Charged formation energies have Kumagai and Oba's correction, with r²SCAN's static permittivity and its slope in the strain. Their dipoles take the band edge's own slope, in place of the program's estimated offset. A barrier is a plain difference of energies.", "known_error": "This kind missed its check against measurements. The main methods missed five measured migration volumes, all small, by 93% of their mean size on average. Only one was in a host with a gap, germanium, where r²SCAN has the right sign but over twice the size. No saddle's anisotropy was checked. A migration volume can depend on the supercell's size, mostly in oxides and Ge. In r²SCAN a larger supercell changed 13 of 77 migration volumes by over 10% and 0.5 Å³, with a median of 19% among those. Ten of them were among the 32 in oxides, and two among the five in Ge.", "definitions": "Strain and stress are positive in tension. The conventional cell's a lies along x and its b in the plane of x and y, and tensors are listed as xx, yy, zz, yz, xz and xy. The elastic dipole is minus the formation energy's slope in the strain, with the atoms' chemical potentials fixed. The relaxation volume is that energy's slope in the pressure, where 1 Å³ is 6.24 meV/GPa. It's the crystal's change of volume at a fixed number of sites. An atom's listed neighbours are only its nearest, and may leave out bonds that are over about a tenth longer. A charged defect's values depend on where its electrons go, and have the Fermi level tied to the valence band's top unless they name the conduction band. Where a strain splits either edge, dipoles and slopes take its mean. The barrier is the saddle's energy over the lowest form's, which needn't lie beside it, and leaves out the defect's formation. The migration dipole is the saddle's less the mean over the lowest form's orientations, and a positive migration volume means that pressure raises the barrier. Under biaxial strain the crystal is a film on the named plane with a free face, and under uniaxial stress a bar along the named direction with free sides, both by linear elasticity. Slopes are for the printed orientation under each equivalent plane or direction. The series takes at each sign the one that lowers the energy most, as if the defect could turn, and does so for the form and the saddle separately, so it gives the easiest copy of this hop, which needn't be enough for long-range travel. The barrier's slopes hold only while a strain splits the lowest form's orientations by less than kT.", "notes": ["In its lowest form the added Sb has taken a site of Zr, and the atom between the sites is the Zr that it ousted.", "This charge needn't be the stable one at a given Fermi level.", "Without strain, one such path runs only along one line, or any equivalent one, and the search found none as low that spreads further.", "In r²SCAN a first series tipped the lowest form into a form that is 0.03 eV lower even without strain, and all its values are for that form.", "At a biaxial strain of +2% in r²SCAN, the lowest form may have changed its form, as an atom moved 0.36 Å."], "host_crystal": {"space_group": "I4_1/amd", "a_b_c_Å": {"r²SCAN": [6.623, 6.623, 5.988], "HSE06": [6.616, 6.616, 5.966], "PBEsol": [6.616, 6.616, 5.976]}, "volume_per_atom_Å3": {"r²SCAN": 10.94, "HSE06": 10.88, "PBEsol": 10.9}, "bulk_modulus_GPa": {"r²SCAN": 223, "HSE06": 223, "PBEsol": 217}, "elastic_constants_in_r²SCAN_GPa": {"C11": 417, "C12": 66, "C13": 154, "C33": 480, "C44": 110, "C66": 49}, "band_gap_eV": {"r²SCAN": 5.24, "HSE06": 6.49, "PBEsol": 4.7}, "gap_under_pressure_meV_per_GPa": {"r²SCAN": 27.6, "HSE06": 27.5, "PBEsol": 25.8}}, "lowest_form": {"charge": 3, "net_spin_μB": 0, "structure_in_r²SCAN": {"point_group_within_0.1_Å": "1", "in_words": "One Sb has 4 O at 1.92 to 2.17 Å and 1 Zr at 2.69 Å, and lies 0.61 Å from a site of Zr, which in the perfect crystal has 8 neighbours at a mean 2.21 Å. One Zr lies between the sites, with 5 O at 1.99 to 2.17 Å, 2 O at 2.44 to 2.55 Å, 1 Sb at 2.69 Å and 2 Si at 2.79 to 2.80 Å. The host's other largest moves are O by 0.52 Å, O by 0.42 Å, Zr by 0.32 Å and Si by 0.31 Å.", "nearest_atoms_Å": ["Zr -0.99 -0.90 -0.20", "Sb 0.99 0.90 0.20", "O 0.67 2.76 0.56", "O 2.84 0.57 -0.23", "O -1.82 0.91 -0.26", "O 0.62 -1.86 0.56", "O 1.76 0.59 2.10", "O 0.34 -0.88 -1.87", "O -2.64 -1.55 0.99", "O -1.49 -2.91 -0.83", "O 0.69 1.70 -1.80", "O -2.58 -0.78 -2.04", "O -0.79 0.29 2.04", "Si -3.02 0.64 -1.35", "Si -2.83 -2.97 0.15", "Zr 0.71 -3.11 -1.42"]}, "Bader_charges_and_volumes_in_r²SCAN": "Sb +2.16 e and 12.7 Å³; Zr +2.51 e and 9.6 Å³; the perfect host's O -1.52 e and 13.3 Å³; the perfect host's Si +3.32 e and 2.8 Å³; the perfect host's Zr +2.77 e and 9.6 Å³", "elastic_dipole_eV": {"r²SCAN": [34.2, 40.5, 22.4, -3.8, -1.7, -2.9], "HSE06": [33.5, 40.2, 23.8, -4.0, -1.8, -2.9], "PBEsol": [31.6, 37.6, 23.1, -4.0, -1.7, -2.7]}, "relaxation_volume_Å3": {"r²SCAN": 24.6, "HSE06": 24.6, "PBEsol": 23.8}, "relaxation_volume_with_the_Fermi_level_at_the_conduction_band_Å3": {"r²SCAN": 37.8, "HSE06": 37.8, "PBEsol": 36.2}}, "saddle": {"charge": 3, "net_spin_μB": 0, "structure_in_r²SCAN": {"point_group_within_0.1_Å": "2", "in_words": "One Sb lies between the sites, with 4 O at 2.08 to 2.19 Å, 1 Si at 2.68 Å and 1 Zr at 2.76 Å. The host's other largest moves are O by 0.42 Å, O by 0.41 Å, Zr by 0.39 Å and Si by 0.37 Å.", "nearest_atoms_Å": ["Sb 0.00 0.00 0.00", "O 0.48 1.80 -0.93", "O 1.81 0.49 0.91", "O -2.06 0.57 0.41", "O 0.57 -2.07 -0.44", "Si 1.90 1.89 -0.01", "Zr -1.94 -1.96 -0.01"]}, "Bader_charges_and_volumes_in_r²SCAN": "Sb +1.92 e and 13.1 Å³", "elastic_dipole_eV": {"r²SCAN": [35.0, 35.0, 18.2, 1.3, -1.3, -2.8], "HSE06": [35.0, 35.0, 19.2, 1.2, -1.2, -3.3], "PBEsol": [31.7, 31.7, 17.9, 1.4, -1.4, -1.8]}, "relaxation_volume_Å3": {"r²SCAN": 22.6, "HSE06": 22.9, "PBEsol": 21.3}, "relaxation_volume_with_the_Fermi_level_at_the_conduction_band_Å3": {"r²SCAN": 35.8, "HSE06": 36.1, "PBEsol": 33.7}}, "hop": {"largest_moves_between_its_ends": "Sb by (0.3, -0.3, -1.3) Å", "barrier_eV": {"r²SCAN": 1.72, "HSE06": 1.88, "PBEsol": 1.37}, "migration_dipole_eV": {"r²SCAN": [-2.4, -2.4, -4.2, 1.3, -1.3, -2.8], "HSE06": [-1.9, -1.9, -4.6, 1.2, -1.2, -3.3], "PBEsol": [-2.9, -2.9, -5.3, 1.4, -1.4, -1.8]}, "migration_volume_Å3": {"r²SCAN": -2.0, "HSE06": -1.7, "PBEsol": -2.5}, "slopes_of_the_barrier": {"meV_per_%_of_biaxial_strain": {"(0 0 1)": {"r²SCAN": 20, "HSE06": 8, "PBEsol": 24}}, "meV_per_%_of_strain_under_uniaxial_stress": {"[1 0 0], [0 1 0]": {"r²SCAN": 10, "HSE06": 4, "PBEsol": 12}}}, "classical_rates_with_an_assumed_prefactor_of_1e13_per_s": {"at_400_°C": {"log10_of_hops_per_s": {"r²SCAN": 0.2, "HSE06": -1.1, "PBEsol": 2.7}, "factor_at_1_GPa_of_pressure": {"r²SCAN": 1.2, "HSE06": 1.2, "PBEsol": 1.3}, "range_of_the_methods_in_decades": 3.8}}}, "agreement_of_the_methods": "Each of the defect's volumes and slopes has 3 methods. Of the 7 that aren't close to zero, they agree on every sign, and their range is a median 7% of the largest size. With r²SCAN in a supercell of 360 sites with its own shape and k-point, the migration volume is -2.0 Å³ against -2.0, which differs by 0% of the host's volume per atom. Its dipole's components change by up to 0.2 eV and its principal values by 0.2, of at most 5.2. The barrier there is 1.73 eV against 1.72, a change of 0.7%.", "series_in_r²SCAN": {"hydrostatic_pressure": {"volume_change_%": [-1.5, 0.0, 1.5], "pressure_GPa": [3.48, 0.0, -3.21], "lowest_form": {"mean_distance_from_Sb_to_its_3_nearest_O_Å": [1.967, 1.975, 1.982]}, "saddle": {"mean_distance_from_Sb_to_its_4_nearest_O_Å": [2.133, 2.133, 2.132]}, "barrier_eV": [1.669, 1.716, 1.752]}, "biaxial_strain_on_(0 0 1)": {"strain_%": [-2.0, -1.0, 0.0, 1.0, 2.0], "stress_GPa": [-8.51, -4.05, 0.0, 3.64, 6.89], "volume_change_per_unit_strain": 1.36, "lowest_form": {"mean_distance_from_Sb_to_its_3_nearest_O_Å": [1.958, 1.967, 1.975, 1.982, 1.993]}, "saddle": {"mean_distance_from_Sb_to_its_4_nearest_O_Å": [2.13, 2.13, 2.133, 2.14, 2.15]}, "barrier_eV": [1.617, 1.681, 1.716, 1.72, 1.71]}, "uniaxial_stress_along_[1 0 0]_unless_another_is_named": {"strain_%": [-1.0, 0.0, 1.0], "stress_GPa": [-3.81, 0.0, 3.53], "volume_change_per_unit_strain": 0.65, "lowest_form": {"direction": ["[1 0 0]", null, "[0 1 0]"], "mean_distance_from_Sb_to_its_3_nearest_O_Å": [1.973, 1.975, 1.981]}, "saddle": {"mean_distance_from_Sb_to_its_4_nearest_O_Å": [2.134, 2.133, 2.137]}, "barrier_eV": [1.714, 1.716, 1.74]}}, "run_times": ["r²SCAN relaxation and search for lower states of the perfect supercell, in the DFT code (180 atoms): 416 s on 8 vCPUs (AMD EPYC).", "r²SCAN relaxation and search for lower states, in the DFT code, 2 runs (181 atoms): 398 to 415 s each on 8 vCPUs (AMD EPYC 9755).", "r²SCAN relaxations and searches for lower states under strain of the perfect supercell, in the DFT code, 4 runs (180 atoms): 612 to 976 s each on 8 vCPUs (AMD EPYC).", "r²SCAN relaxations and searches for lower states under strain, in the DFT code, 2 runs (181 atoms): 2,651 to 3,331 s each on 8 vCPUs (AMD EPYC 9755).", "r²SCAN saddle search and search for lower states, in the DFT code (181 atoms): 1,283 s on 8 vCPUs (AMD EPYC 9755).", "r²SCAN saddle searches and searches for lower states under strain, in the DFT code (181 atoms): 3,289 s on 8 vCPUs (AMD EPYC 9755).", "HSE06 relaxation and search for lower states of the perfect supercell, in the DFT code (180 atoms): 40 s on one H100.", "HSE06 relaxation and search for lower states, in the DFT code (181 atoms): 47 s on one H100.", "HSE06 saddle search and search for lower states, in the DFT code (181 atoms): 44 s on one H100.", "PBEsol relaxation and search for lower states of the perfect supercell, in the DFT code (180 atoms): 130 s on 8 vCPUs (AMD EPYC).", "PBEsol relaxation and search for lower states, in the DFT code (181 atoms): 136 s on 8 vCPUs (AMD EPYC 9755).", "PBEsol saddle search and search for lower states, in the DFT code (181 atoms): 229 s on 8 vCPUs (AMD EPYC 9755).", "r²SCAN relaxation and search for lower states of the perfect supercell, in the DFT code (360 atoms): 366 s on 32 vCPUs (AMD EPYC).", "r²SCAN relaxation and search for lower states, in the DFT code (361 atoms): 577 s on 32 vCPUs (AMD EPYC 9755).", "r²SCAN saddle search and search for lower states, in the DFT code (361 atoms): 728 s on 32 vCPUs (AMD EPYC 9755)."]}